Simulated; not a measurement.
{"formula": "CuMgInTe3", "space_group": "Cm", "property": "point defect", "of": {"defect": "Mn on Mg's site"}, "method": {"name": "r²SCAN+rVV10 supercell at one k-point, searched from several starting structures in PBEsol, corrected for its size, and set against HSE06's band edges", "program": "VASP 6.6.1, with our DFT code for the band edges and the permittivity, and pydefect 0.10.1 for the correction", "known_error": "Twenty-nine levels of Ti to Cu, nearly all in tetrahedral semiconductors, were 0.2 eV from measured ones on average, but both in gaps of over 3.5 eV were 0.8 too high; formation energies were 0.5 eV off for Schottky and Frenkel pairs, nearly all in halides, and a like calculation of neutral oxygen vacancies was 0.8 eV off."}, "notes": ["Charges from +3 to −3 were calculated, in a supercell of 48 atoms whose images lie 10.9 Å apart. There, at one mean-value k-point, away from Γ, VASP relaxed 36 defect structures with PBEsol, and then, with r²SCAN+rVV10, the best at each charge that the defect held. A relaxation stops, often at its first step in the second functional, once it is predicted to gain under 4 meV more in the first or 8 meV in the second, and that gain is counted. One that runs out of steps may have up to 50 meV left. The size correction (after Kumagai and Oba) uses a static permittivity of 10.5 to 11.0 by axis.", "Where Mn has a partly filled d or f shell, its levels are less sure, since r²SCAN misplaces such a shell.", "The remaining notes are on the crystal's structure and ground state.", "r²SCAN+rVV10 puts Cu's and Ag's filled d levels too high, so such a compound's gap is typically 0.6 to 1.1 eV too narrow, and can close.", "With spin–orbit coupling a gap in r²SCAN+rVV10 is usually too narrow, so it needn't be nearer the real one than the gap without."], "caution": "Some of these results are doubtful; see the notes after them.", "structure": {"cell": {"a": 14.748, "b": 4.443, "c": 6.277, "beta": 115.18}, "sites": [["Cu", "2a", 0, 0, 0], ["Mg", "2a", 0.3384, 0, 0.3245], ["In", "2a", 0.6631, 0, 0.6373], ["Te", "2a", 0.1572, 0, 0.9131], ["Te", "2a", 0.4985, 0, 0.2042], ["Te", "2a", 0.8448, 0, 0.5957]], "relaxed_in": "r²SCAN+rVV10", "starting_structure": "a calculated one, made by putting other elements into a structure from the Materials Project or the Crystallography Open Database and relaxing it with the learned potential PET-OMat"}, "values": {"host_band_gap_eV": 1.42, "stable_charges": [0], "transition_levels": [], "formation_energy_with_fermi_level_at_valence_band_top_eV": {"+1": 0.48, "0": 0.03, "-1": 1.9}, "formation_energy_with_fermi_level_in_mid_gap_eV": 0.03, "growth_for_these_energies": {"favours_the_defect": "most", "chemical_potentials_from_elements_at_0_K_eV": {"Mn": -0.66, "Mg": -1.58}, "in_equilibrium_with": ["the phases into which the crystal would decompose, in its place", "solid MgTe from the Materials Project", "solid MnTe from our own calculations"]}, "unpaired_electrons": {"0": 5}}, "ground_state": {"method": "r²SCAN+rVV10", "program": "our DFT code", "energy_above_hull_meV_per_atom": 27, "magnetic_order": "none"}, "notes_on_the_results": {"notes": ["Aligned by the mean electrostatic potential, HSE06's valence-band top lies 0.45 eV below r²SCAN+rVV10's, and its conduction-band bottom 0.12 eV above r²SCAN+rVV10's, whose gap is 0.86 eV with the supercell's settings. These values leave out spin–orbit coupling, which narrows the ground state's gap by 0.12 eV. Unless it is said below, a deep level stays put while those edges move, so its depth changes by that edge's shift.", "The defect is neutral at every Fermi level, with no level in the gap. No positive state was found to be stable in the gap (though the crossing (+1/0) lies only 0.45 eV inside the valence band). No negative state was found to be stable in the gap (though the crossing (0/−1) lies only 0.45 eV inside the conduction band).", "At a charge of 0, with five unpaired electrons and 97% of the atoms' spin on one Mn, it has 4 Te at 2.72 to 2.77 Å, where Mg had 4 Te at 2.77 to 2.82 Å.", "These energies put the crystal 27 meV per atom above its competing phases of other formulas, which is within the functional's error, so it is taken as level with them, which narrows the chemical potentials' range or fixes them.", "With the Fermi level at the valence-band top, the formation energy is 4.19 eV at a charge of +3, 3.93 eV at −2 and 5.94 eV at −3. By these runs those charges are never stable, and in a larger cell the defect may not keep them.", "Elemental Mn is taken as antiferromagnetic, body-centred cubic δ-Mn. That came out below α-Mn, the real form at room temperature, in the collinear magnetic orders that we calculated.", "At a charge of +1, where it isn't stable, the last carriers may be the band's own, which only so small a cell holds near the defect. Only the nearest neighbours are listed, so longer bonds may be left out."]}, "run_times": {"this_property": ["Our DFT code, r²SCAN single point, 2 runs (6 atoms): 12 s (48 k-points) and 22 s (192 k-points) on 4 vCPUs (AMD EPYC).", "Our DFT code, r²SCAN single point with band energies, 2 runs (6 atoms, 135 k-points): 18 s (bands at 22 k-points) and 35 s (bands at 164 k-points) on 4 vCPUs (AMD EPYC).", "Our DFT code, HSE06 single point with band energies (6 atoms, 72 k-points, bands at 3 k-points): 80 s on 16 vCPUs (AMD EPYC).", "Our DFT code, r²SCAN single point with band energies (6 atoms, 135 k-points, bands at 4 k-points): 12 s on 4 vCPUs (Intel Xeon 6975P-C).", "Our DFT code, r²SCAN DFPT Γ-point phonons, permittivity and Born charges with their ground state (6 atoms, 135 k-points, further k-points of its own for the field's response): 4.6 min on 4 vCPUs (Intel Xeon 6975P-C).", "pydefect, finite-size charge corrections, 40 runs: 1 to 3 s each on 4 vCPUs (AMD EPYC), summing to 96 s.", "Its runs, timed or not, include those on the perfect crystal, and any on an element, but not those behind its hull of competing phases."]}}